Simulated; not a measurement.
{"formula": "SrCd2Sb2", "space_group": "P-3m1", "property": "the gap and the moments in HISS, a hybrid with two range separations", "method": {"name": "a middle-range hybrid, starting from the crystal as relaxed in r²SCAN+rVV10", "program": "dft", "run_in": "HISS", "in_general": "HISS has exact exchange only at middle range (Lucero et al., 2012). Spin–orbit coupling and zero-point motion are left out. Allowing for those, in our tests it usually beat HSE06 in main-group semiconductors above 1.5 eV (tetrahedral ones mostly within 0.3), copper and silver halides, and wide-gap ionic crystals, though there it stays too narrow. Narrower gaps were too wide, and transition-metal oxides' by up to 3 eV. The DFT code gives the levels and the moments, and our own scripts find the band edges among them.", "caveats": ["The authors of HISS fitted its three parameters partly to the band gaps of a small set of solids, and this crystal may have been among them."]}, "notes": ["The DFT code calculated the crystal as relaxed in r²SCAN+rVV10, with no atom moved, in HISS, which has exact exchange only at middle range, on PBE: at most 36%, where two electrons are 0.8 Å apart, and none where they meet or are far apart."], "values": {"band_gap_by_HISS_in_eV": 0.88, "excess_of_the_least_direct_gap_over_the_band_gap_by_HISS_in_eV": 0.02}, "structure": {"cell": {"a": 4.723, "c": 7.816}, "sites": [["Sr", "1a", 0, 0, 0], ["Cd", "2d", "1/3", "2/3", 0.3691], ["Sb", "2d", "1/3", "2/3", 0.7496]], "relaxed_in": "r²SCAN+rVV10", "starting_structure": "a measured one from the Crystallography Open Database"}, "notes_on_the_results": {"notes": ["Band gap (HISS): 0.88 eV, indirect, from Γ to a point near k = (0, 0, 0.09). At their nearest, the two edges' k-points lie 0.08 Å⁻¹ apart. The least direct gap is 0.90 eV, at Γ. r²SCAN+rVV10's own gap is 0.38 eV, and its least direct gap is 0.43 eV. Here k is in the reciprocal axes of the conventional cell."]}, "run_times": {"this_calculation": ["HISS single point with band energies (5 atoms, 144 k-points, bands at 3 k-points): 55 s on 16 vCPUs (AMD EPYC)."]}}